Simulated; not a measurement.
{"formula": "Ba4Zn", "space_group": "I4/mmm", "property": "relaxed structure and formation energy", "method": {"name": "r²SCAN", "program": "dft", "known_error": "On alloys and other crystals with few anions or none in our tests, it missed measured formation enthalpies by 0.05 eV per atom and volumes by 1.5% on average. Its competing phases and elements may have used any of our builds. Put on one zero, their energies agreed within 0.13 meV per atom in nine of ten, but about one magnetic run in fifty ended in another state."}, "notes": ["A learned potential took the relaxation's first steps, and DFT finished it. No distortion of lower symmetry was looked for, except any that an order of spins or orbitals brings, so the crystal may be unstable against one.", "The hull is built from a list of measured and predicted phases of these elements, in the same method. Most of those were relaxed by a learned potential and then loosely by DFT, which in a few left the potential's cell as it was.", "The states at the Fermi level are averaged over about 0.1 eV.", "A label such as Ba1 counts that element's sites, in the structure's order.", "The formation energy is relative to bcc Ba and hcp Zn.", "Our list of phases has no other structure of this formula, so none was compared.", "r²SCAN can give a metal moments that are too large, or that the real one lacks, and can choose the wrong order."], "caution": "Some of these results are doubtful; see the notes after them.", "structure": {"cell": {"a": 4.232, "c": 29.337}, "sites": [["Ba", "4e", 0, 0, 0.1901], ["Ba", "4e", 0, 0, 0.4352], ["Zn", "2a", 0, 0, 0]], "relaxed_in": "r²SCAN", "before_relaxation": {"source": "a calculated one from the Alexandria database", "space_group": "I4/mmm", "cell": {"a": 4.247, "c": 28.625}, "sites": [["Ba", "4e", 0, 0, 0.1898], ["Ba", "4e", 0, 0, 0.4328], ["Zn", "2a", 0, 0, 0]]}}, "values": {"formation_energy_eV_per_atom": -0.082, "energy_above_hull_meV_per_atom": 7, "cohesive_energy_eV_per_atom": 2.01, "band_gap_eV": 0.0, "states_at_fermi_level_per_eV_per_atom": 0.97, "unenhanced_sommerfeld_coefficient_mJ_per_K2_per_mol_of_atoms": 2.28, "density_g_per_cm3": 3.89, "volume_Å3_per_atom": 52.54, "magnetic_order": "antiferromagnetic", "kind_of_order_is_decided_in_this_method": true, "net_moment_μB_per_formula_unit": 0.0, "dimensions_of_bonding": 3, "is_polar": false, "nearest_neighbours_Å": {"Ba–Zn": 3.55, "Ba–Ba": 3.8}, "neighbours": {"Ba1": "12 Ba (4 at 4.23, 4 at 4.62 and 4 at 4.74 Å) [cuboctahedron]", "Ba2": "4 Zn at 3.55 Å and 9 Ba (1 at 3.80, 4 at 4.23 and 4 at 4.74 Å)", "Zn": "8 Ba at 3.55 Å [cube]"}, "lowest_mixture_of_other_formulas": [{"formula": "Ba2Zn", "space_group": "I4/mmm", "share_of_atoms": 0.6, "formation_energy_eV_per_atom": -0.149, "structure_is_from": "the Materials Project"}, {"formula": "Ba", "share_of_atoms": 0.4}], "energy_above_that_mixture_meV_per_atom": 7}, "notes_on_the_results": {"notes": ["The relaxed crystal is itself among the listed phases, one from Alexandria.", "In its magnetic order, a distortion strains the crystal by up to 0.7% and shifts atoms by up to 0.04 Å, which is averaged out in the structure that is given."]}, "run_times": {"relaxation_and_ground_state": ["The learned potential PET-MAD, first guess at the structure, which DFT may not use (5 atoms): 13 s on 4 vCPUs (AMD EPYC).", "r²SCAN single point, 9 runs: from 4 s (5 atoms, 144 k-points, light settings) to 1.9 min (10 atoms, 100 k-points, spin-polarised, light settings) on 4 vCPUs, summing to 6.6 min.", "r²SCAN single point (20 atoms, 144 k-points, spin-polarised, light settings): 4.2 min on 16 vCPUs (AMD EPYC).", "r²SCAN relaxation, 4 runs (spin-polarised): from 27 s (5 atoms, 243 k-points, 5 steps) to 2.5 min (10 atoms, 80 k-points, 5 steps) on 4 vCPUs (Intel Xeon), summing to 5.5 min.", "r²SCAN relaxation (10 atoms, 196 k-points, spin-polarised, 3 steps): 5 s on one H100 GPU.", "r²SCAN single point with band energies (10 atoms, 196 k-points, bands at 138 k-points, spin-polarised): 2.8 min on 4 vCPUs (Intel Xeon 6975P-C).", "Together these used 2.1 vCPU-hours and 5 s of an H100."]}}